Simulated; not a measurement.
{"formula": "Ag2Se2O7", "space_group": "P-1", "property": "band gap under pressure", "method": {"name": "r²SCAN, from cells of slightly less and more volume with the shape and atoms relaxed, at 0 K", "program": "dft", "known_error": "In our tests of r²SCAN on nine mostly stiff crystals without moments, the gap's dE/d ln V was on average 1.0 eV from the measured one and its dE/dP 7 meV per GPa, though a soft crystal's error per GPa can be many times that."}, "notes": ["The remaining notes are on the crystal's structure and ground state.", "r²SCAN puts Cu's and Ag's filled d levels too high, so such a compound's gap is typically 0.8 to 1.5 eV too narrow, and can close."], "caution": "Some of these results are doubtful; see the notes after them.", "values": {"gap_slope_with_pressure_meV_per_GPa": null, "gap_slope_with_log_volume_eV": null, "least_direct_gap_slope_with_log_volume_eV": 0.75, "hydrostatic_bulk_modulus_GPa": 32.0}, "structure": {"cell": {"a": 7.058, "b": 6.978, "c": 7.092, "alpha": 65.54, "beta": 84.67, "gamma": 81.64}, "sites": [["Ag", "2i", 0.0898, 0.2611, 0.2444], ["Ag", "2i", 0.3789, 0.7146, 0.4148], ["Se", "2i", 0.1171, 0.2339, 0.728], ["Se", "2i", 0.3979, 0.7986, 0.8715], ["O", "2i", 0.035, 0.865, 0.3568], ["O", "2i", 0.0243, 0.3586, 0.8702], ["O", "2i", 0.2623, 0.7374, 0.7361], ["O", "2i", 0.2567, 0.0175, 0.9171], ["O", "2i", 0.2653, 0.3589, 0.5403], ["O", "2i", 0.4116, 0.1007, 0.2593], ["O", "2i", 0.4295, 0.6369, 0.111]], "relaxed_in": "r²SCAN", "starting_structure": "a guess, made by putting other elements into another crystal's structure, and relaxing or resizing it with learned potentials"}, "ground_state": {"method": "r²SCAN", "program": "dft", "energy_above_hull_meV_per_atom": 20, "band_gap_eV": 1.27, "magnetic_order": "none"}, "notes_on_the_results": {"notes": ["With 2% less and more volume (steps of 0.02 in ln V), and the shape and atoms relaxed, the pressure changes by +0.72 and −0.56 GPa, which is a bulk modulus of 32.0 GPa. Each 1% of volume changes a by 0.24%, b by 0.44% and c by 0.28%, and the angles too.", "The r²SCAN gap changes by +16 meV when squeezed and by −25 meV when stretched. Those make no single slope. The squeezed side alone gives a dE/d ln V of −0.82 eV and the stretched side −1.24, and neither counts as a result.", "The least direct gap changes by −17 meV when squeezed and by +13 meV when stretched, so its dE/d ln V is 0.75 eV and its dE/dP is −23.6 meV per GPa.", "A slope of under 1 eV in the volume is within the method's error, so even its sign is unsure.", "The remaining notes are on the crystal's structure and ground state.", "Learned potentials relaxed some other structures of this formula and put them higher, and DFT didn't calculate them, so one may still be lower."]}, "run_times": {"this_property": ["r²SCAN relaxation in a fixed cell, 9 runs (22 atoms, 140 k-points): from 33 s (2 steps) to 75 s (7 steps) on 16 vCPUs, summing to 8.6 min.", "r²SCAN single point with band energies, 3 runs (22 atoms, 36 k-points, bands at 37 k-points): 6 to 12 s each on 16 vCPUs (AMD EPYC), summing to 26 s.", "Together these used 2.4 vCPU-hours."]}}